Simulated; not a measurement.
{"formula": "WO(P2O7)", "space_group": "C2/m", "property": "band gap under pressure", "method": {"name": "r²SCAN+rVV10, from cells of slightly less and more volume with the shape and atoms relaxed, at 0 K", "program": "dft", "known_error": "In our tests of r²SCAN on nine mostly stiff crystals without moments, the gap's dE/d ln V was on average 1.0 eV from the measured one and its dE/dP 7 meV per GPa, though a soft crystal's error per GPa can be many times that."}, "notes": ["Its molecules, chains or layers are only weakly bound to one another, so the modulus, and any slope per GPa, is rough.", "The slopes leave out spin–orbit coupling, which can change them.", "The remaining notes are on the crystal's structure and ground state.", "The gap in r²SCAN+rVV10 is typically 20 to 30% too narrow, by our tests."], "caution": "Some of these results are doubtful; see the notes after them.", "values": {"gap_slope_with_pressure_meV_per_GPa": 22.2, "gap_slope_with_log_volume_eV": -0.64, "least_direct_gap_slope_with_log_volume_eV": -0.43, "hydrostatic_bulk_modulus_GPa": 28.9}, "structure": {"cell": {"a": 15.392, "b": 5.148, "c": 6.901, "beta": 102.55}, "sites": [["W", "4i", 0.0996, 0, 0.2943], ["P", "4i", 0.3365, 0, 0.9531], ["P", "4i", 0.3406, 0, 0.3866], ["O", "4i", 0.0126, 0, 0.7554], ["O", "4i", 0.2424, 0, 0.3611], ["O", "4i", 0.24, 0, 0.8814], ["O", "4i", 0.3733, 0, 0.1872], ["O", "8j", 0.112, 0.2648, 0.1089], ["O", "8j", 0.1142, 0.2621, 0.5012]], "relaxed_in": "r²SCAN+rVV10", "starting_structure": "a calculated one from the Materials Project"}, "ground_state": {"method": "r²SCAN+rVV10", "program": "dft", "energy_above_hull_meV_per_atom": 0, "band_gap_eV": 2.53, "band_gap_with_spin_orbit_eV": 2.52, "magnetic_order": "none"}, "notes_on_the_results": {"notes": ["With 2% less and more volume (steps of 0.02 in ln V), and the shape and atoms relaxed, the pressure changes by +0.67 and −0.49 GPa, which is a bulk modulus of 28.9 GPa. Each 1% of volume changes a by 0.91%, b by 0.04% and c by 0.01%, and the angles too.", "The r²SCAN+rVV10 gap changes by +13 meV when squeezed and by −13 meV when stretched, so dE/d ln V is −0.64 eV and dE/dP is 22.2 meV per GPa.", "The least direct gap changes by +9 meV when squeezed and by −8 meV when stretched, so its dE/d ln V is −0.43 eV and its dE/dP is 14.8 meV per GPa.", "A slope of under 1 eV in the volume is within the method's error, so even its sign is unsure."]}, "run_times": {"this_property": ["r²SCAN+rVV10 relaxation in a fixed cell, 9 runs (22 atoms, 144 k-points): from 13 s (2 steps) to 28 s (7 steps) on 16 vCPUs (AMD EPYC), summing to 3.0 min.", "r²SCAN+rVV10 single point with band energies, 3 runs (22 atoms): from 7 s (48 k-points, bands at 50 k-points) to 9 s (36 k-points, bands at 50 k-points) on 16 vCPUs (AMD EPYC), summing to 25 s.", "Together these used 55 vCPU-minutes."]}}